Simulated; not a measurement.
{"subject": "anatase TiO₂ with F on 0.781% of the O sites (4.6×10²⁰ cm⁻³)", "series": ["Dopants on 0.781% of the O sites of anatase TiO₂ (4.6×10²⁰ cm⁻³)", "F on O in anatase TiO₂"], "host": {"name": "anatase TiO₂", "space_group": "I4_1/amd", "conventional_vectors_ang": {"a": [3.778, 0.0, 0.0], "b": [0.0, 3.778, 0.0], "c": [0.0, 0.0, 9.58]}, "about": "Its lattice was relaxed beforehand in our DFT code, with r²SCAN.", "conduction_edge_at": "Γ", "valence_edge_at": "0.86 of the way from Γ to X"}, "cell": {"about": "One neutral dopant in a periodic cell with the undoped lattice, so the dopants form an ordered array, all of them substitutional, with no pairs, clusters or compensating defects. It doesn't show whether so much can be dissolved, or how much of it would be active in a real sample. In particular, one neutral dopant can't form a negative DX centre by taking another's electron.", "formula": "Ti64O127F", "nearest_dopants_apart_ang": 14.3, "vectors_ang": [[-7.555, -7.555, 9.58], [-7.555, 7.555, -9.58], [7.555, -7.555, -9.58]]}, "structure": {"method": "r²SCAN in VASP 6.6.1 (our patched build), on a k-mesh of 3×3×3, through Γ, with our own optimiser. PBEsol first relaxed 6 starts with no symmetry in a cell of 96 atoms: the dopant on its site, with its neighbours moved out or in, with a bond broken in either of two ways, and shaken. r²SCAN then relaxed the lowest few there, each with the symmetry that it nearly had, and the best once more with no symmetry and a bond stretched. The lowest, and up to three others that might be lower at this concentration, were then relaxed in this cell. A form with less symmetry is taken only if it's lower by about 0.03 eV. In r²SCAN, a dopant whose valence differs from the replaced atom's began with a moment, and unless one is given lost it, or was lower without it. A hybrid's own relaxation, which wasn't run, might trap a carrier that this leaves free.", "site": "O site, beside 3 Ti", "point_group": "mm2", "keeps_the_site's_symmetry": true, "dopant's_move_ang": 0.11, "bonds_ang": ["Ti 2.054", "Ti 2.054", "Ti 2.210"], "the_replaced_atom's_bonds_ang": ["Ti 1.932", "Ti 1.932", "Ti 1.988"], "atoms_near_the_dopant_ang": ["F 0.000 0.000 0.000", "Ti 0.000 2.028 0.329", "Ti 0.000 -2.028 0.329", "Ti 0.000 0.000 -2.210", "O 0.000 1.846 -1.627", "O 0.000 -1.846 -1.627", "O 1.879 1.872 0.706", "O 1.879 -1.872 0.706", "O -1.879 1.872 0.706", "O -1.879 -1.872 0.706", "O 0.000 -1.915 2.298", "O 0.000 1.915 2.297", "O -1.896 0.000 -2.504", "O 1.896 0.000 -2.504", "O 1.876 0.000 3.106", "O -1.876 0.000 3.105", "O -3.780 0.000 -0.105", "O 3.780 0.000 -0.105", "O 0.000 -3.800 -0.090", "O 0.000 3.800 -0.090", "Ti 1.893 -1.885 2.705", "Ti -1.893 1.885 2.705", "Ti -1.893 -1.885 2.705", "Ti 1.893 1.885 2.705", "O 0.000 0.000 -4.080"]}, "lattice_strain": {"method": "r²SCAN in VASP 6.6.1 (our patched build): the doped cell's stress, less the undoped cell's and corrected for the plane waves' cutoff and the forces left on its atoms, over the host's stiffness. This is the strain that would free the cell, to first order, averaged over the dopant's orientations. It includes the free carriers' own effect. The bands below are at the undoped lattice, and the gap's further change is the undoped host's under this strain, in r²SCAN.", "known_error": "Against measured lattices, for 17 dopants in Si, Ge, diamond, GaAs, GaSb and two oxides, the median error in the strain over the dopants' density was 0.25 Å³, or 9%, with every sign right, which passed our check. In those oxides, Nb's in SrTiO₃ was 1% too large, and Sn's in In₂O₃ 37% too small. It has no layered host.", "mean_linear_strain_percent": 0.025, "by_axis_percent": {"across c": 0.121, "along c": -0.165}, "linear_strain_over_the_dopants'_density_ang3": 0.56, "gap's_further_change_eV": -0.012}, "bands": {"method": "Each method is a self-consistent run in VASP 6.6.1 (our patched build) on the structure above, with a Gaussian smearing of 0.08 eV and no spin–orbit coupling. Our own script unfolds its orbitals by projecting them on the host's Bloch states. A doped cell's band edge is where most of the weight of the host's edge state has gone, so the dopant's own states may lie in the gap beyond it. Where the dopant splits degenerate states, an edge or valley is the mean of those that fold onto one k-point of the cell. Changes are from the same cell with no dopant, and an edge's own shift is against the mean potential at the cores of the host's atoms beyond the dopant's neighbours. A share on an atom is that of the weight within all the atoms' spheres. Carriers count as free where over half of their orbital (or 35%, if that gives a whole number of them) lies on the host's few states nearest the edge, or nearly all on its nearest dozen, and the edge itself holds some. Two filled orbitals that share one such state evenly count as one. The plane waves reach 430 eV, with the PAW files F, O_GW and Ti_sv. The undoped host's Fermi surface for that many carriers comes from fine k-meshes of its primitive cell, in the same method, at 0 K, and gives the rigid bands' values. The unfolded band's shift and slope at 2 pairs of k-points then give the values with the dopant, and those with the same carriers in a uniform background in its place. Those points lie away from the array's Bragg planes, on HSE06's surface for the nearest of 0.5, 1, 2 or 3 carriers in the cell. An ordered array also slows an orbital just by mixing in the host's states that it folds nearby, as a random alloy wouldn't. So the slope is divided by that which the same mixture of up to 14 of the nearest would have in the rigid bands. The Fermi level and the edges keep the array's repulsion between those states, except among nearly level ones, whose mean is taken. The optical mass is ne²/ε₀ωp², with ωp unscreened, so a measured plasma edge lies lower by about √ε∞. It has no enhancement by phonons. None of these functionals has the carriers' dynamical screening, which narrows a real doped crystal's gap, and only the hybrid has part of their exchange. The array folds host states near the conduction edge onto each other, and the dopant's self-consistent potential mixes them. The scattering potential is the root-mean-square matrix element between those that first become nearly level, about 0.12 eV from the edge and 0.66 Å⁻¹ apart, times the cell's volume. Where a second band is nearly level at the same wavevector, the mean includes the element with it too, which may be zero by symmetry. In the Born approximation the rate of scattering between them goes as its square. It isn't a mobility, and says nothing of scattering between other states. It's left out where the dopant mixes them strongly with further levels.", "known_error": "The masses missed our check against measured plasma energies: for 10 pairs of host and dopant, HSE06's median error was 32%, and the meta-GGAs' 19 to 34%. In HSE06, Mo in In₂O₃ got no mass, and counts as a miss. P in Ge was within 1%, Sn in In₂O₃ about 10% too light, C in GaAs 45% too heavy, and Nb in SrTiO₃ 65% too light. Two labs' masses for Al in ZnO themselves differ by a factor of 1.8. The rise of the absorption edge, or of the Fermi level over the valence edge, missed our check: for 10 donors in oxides and GaN, HSE06's was always above the measured one, by a median of 0.24 eV, or 82%, and the meta-GGAs' by 0.23 to 0.29 eV. It had the right order in 39 of the 41 pairs of one lab's samples that differ by over 0.05 eV. The gap's narrowing by carriers missed our check: for Si in β-Ga₂O₃ and Zn in GaAs, HSE06 gave only about 12% of that inferred from measurements, and the meta-GGAs about 5%. In our tests on F in ZnO and Al in Si, a cutoff of 620 eV with finer grids moved the meta-GGAs' change of gap, Fermi level and mass by at most 1%. For Al in 54 atoms of Si, a finer k-mesh moved HSE06's by 3%, 1% and under 1%. The array's shape matters. For 147 dopants in two shapes of cell, scaled to one concentration, r²SCAN's change of gap differed by a median of 0.012 eV (28% of it), and for one in ten by over 0.04 eV, or more than its own size. Between two shapes of cell, for 120 donors and acceptors in r²SCAN, the dopant's effect on the Fermi level differed by a median of 0.006 eV (2% of its depth), and for one in ten by over 0.04 eV (9%). Its effect on the mass differed by under 4% of the mass for nine in ten.", "r²SCAN, a meta-GGA": {"k_mesh": "3×3×3, through Γ", "spin": "It was run without spin.", "outcome": "Each dopant gives 1 free electron to the host's conduction band, or 4.6×10²⁰ cm⁻³.", "undoped_gap_eV": 2.548, "gap_change_eV": 0.039, "conduction_edge": {"shift_eV": 0.015, "weight_kept_percent": 99, "on_the_dopant_percent": 0.0}, "valence_edge": {"shift_eV": -0.024, "weight_kept_percent": 99, "on_the_dopant_percent": 0.0}, "free_electrons": {"with_the_dopant": {"fermi_level_above_the_conduction_edge_eV": 0.208, "fermi_level_above_the_valence_edge_eV": 2.795, "optical_mass_in_electron_masses": 0.789, "unscreened_plasma_energy_eV": 0.894}, "undoped_in_a_uniform_background": {"gap_change_eV": 0.021, "fermi_level_above_the_conduction_edge_eV": 0.212, "optical_mass_in_electron_masses": 0.771, "unscreened_plasma_energy_eV": 0.904}, "undoped_with_rigid_bands": {"fermi_level_above_the_conduction_edge_eV": 0.213, "optical_mass_in_electron_masses": 0.77, "optical_mass_by_axis": {"across c": 0.541, "along c": 5.09}, "unscreened_plasma_energy_eV": 0.905, "states_at_the_fermi_level_per_eV_cm3": 3.6e+21}, "rigid_bands'_change_with_spin_orbit_coupling": {"fermi_level's_depth_eV": 0.0, "optical_mass_percent": 0}}, "band_at_the_fermi_surface": {"slope_over_the_undoped_band's": 0.98, "at_each_pair_of_k_points": [0.97, 0.98], "with_only_the_seven_nearest_put_down_to_the_array": 0.97, "with_the_array's_own_slowing": 0.97, "weight_kept_percent": 99, "on_the_dopant_percent": 0.0, "on_the_replaced_atom_when_undoped_percent": 0.0}, "scattering_potential_for_electrons_eV_ang3": 6.0}, "TASK, a meta-GGA made for band gaps": {"k_mesh": "3×3×3, through Γ", "spin": "It was run without spin.", "outcome": "Each dopant gives 1 free electron to the host's conduction band, or 4.6×10²⁰ cm⁻³.", "undoped_gap_eV": 2.993, "gap_change_eV": 0.047, "conduction_edge": {"shift_eV": 0.021, "weight_kept_percent": 99, "on_the_dopant_percent": 0.0}, "valence_edge": {"shift_eV": -0.026, "weight_kept_percent": 99, "on_the_dopant_percent": 0.0}, "free_electrons": {"with_the_dopant": {"fermi_level_above_the_conduction_edge_eV": 0.197, "fermi_level_above_the_valence_edge_eV": 3.237, "optical_mass_in_electron_masses": 0.83, "unscreened_plasma_energy_eV": 0.872}, "undoped_in_a_uniform_background": {"gap_change_eV": 0.027, "fermi_level_above_the_conduction_edge_eV": 0.201, "optical_mass_in_electron_masses": 0.811, "unscreened_plasma_energy_eV": 0.882}, "undoped_with_rigid_bands": {"fermi_level_above_the_conduction_edge_eV": 0.202, "optical_mass_in_electron_masses": 0.81, "optical_mass_by_axis": {"across c": 0.569, "along c": 5.26}, "unscreened_plasma_energy_eV": 0.882, "states_at_the_fermi_level_per_eV_cm3": 3.8e+21}}, "band_at_the_fermi_surface": {"slope_over_the_undoped_band's": 0.98, "at_each_pair_of_k_points": [0.97, 0.98], "with_only_the_seven_nearest_put_down_to_the_array": 0.98, "with_the_array's_own_slowing": 0.97, "weight_kept_percent": 99, "on_the_dopant_percent": 0.0, "on_the_replaced_atom_when_undoped_percent": 0.0}}, "LAK, a meta-GGA made for gaps and bonding": {"k_mesh": "3×3×3, through Γ", "spin": "It was run without spin.", "outcome": "Each dopant gives 1 free electron to the host's conduction band, or 4.6×10²⁰ cm⁻³.", "undoped_gap_eV": 2.74, "gap_change_eV": 0.038, "conduction_edge": {"shift_eV": 0.014, "weight_kept_percent": 99, "on_the_dopant_percent": 0.0}, "valence_edge": {"shift_eV": -0.024, "weight_kept_percent": 99, "on_the_dopant_percent": 0.0}, "free_electrons": {"with_the_dopant": {"fermi_level_above_the_conduction_edge_eV": 0.201, "fermi_level_above_the_valence_edge_eV": 2.979, "optical_mass_in_electron_masses": 0.82, "unscreened_plasma_energy_eV": 0.877}, "undoped_in_a_uniform_background": {"gap_change_eV": 0.021, "fermi_level_above_the_conduction_edge_eV": 0.206, "optical_mass_in_electron_masses": 0.801, "unscreened_plasma_energy_eV": 0.887}, "undoped_with_rigid_bands": {"fermi_level_above_the_conduction_edge_eV": 0.206, "optical_mass_in_electron_masses": 0.8, "optical_mass_by_axis": {"across c": 0.562, "along c": 5.13}, "unscreened_plasma_energy_eV": 0.888, "states_at_the_fermi_level_per_eV_cm3": 3.7e+21}}, "band_at_the_fermi_surface": {"slope_over_the_undoped_band's": 0.98, "at_each_pair_of_k_points": [0.97, 0.98], "with_only_the_seven_nearest_put_down_to_the_array": 0.97, "with_the_array's_own_slowing": 0.97, "weight_kept_percent": 99, "on_the_dopant_percent": 0.0, "on_the_replaced_atom_when_undoped_percent": 0.0}}, "no_result": {"HSE06": "It wasn't run in this cell."}}, "run_times": ["PBEsol relaxation of a doped cell in VASP, 6 runs (96 atoms): 927 to 2,745 s each on 8 vCPUs (AMD EPYC, Intel Xeon).", "r²SCAN relaxation of a doped cell in VASP, 4 runs (96 to 192 atoms): 2,089 to 11,130 s each on 32 vCPUs (AMD EPYC, Intel Xeon).", "r²SCAN bands of the doped cell in VASP (192 atoms): 6,359 s on 32 vCPUs (Intel Xeon).", "r²SCAN bands of the undoped cell in VASP (192 atoms): 6,708 s on 32 vCPUs (AMD EPYC).", "r²SCAN bands of the undoped cell with carriers in a uniform background in VASP (192 atoms): 4,029 s on 32 vCPUs (AMD EPYC).", "TASK bands of the doped cell in VASP (192 atoms): 10,258 s on 32 vCPUs (Intel Xeon).", "TASK bands of the undoped cell in VASP (192 atoms): 9,310 s on 32 vCPUs (AMD EPYC).", "TASK bands of the undoped cell with carriers in a uniform background in VASP (192 atoms): 13,835 s on 32 vCPUs (Intel Xeon).", "LAK bands of the doped cell in VASP (192 atoms): 5,588 s on 32 vCPUs (Intel Xeon).", "LAK bands of the undoped cell in VASP (192 atoms): 3,326 s on 32 vCPUs (Intel Xeon).", "LAK bands of the undoped cell with carriers in a uniform background in VASP (192 atoms): 4,028 s on 32 vCPUs (AMD EPYC).", "r²SCAN stress of the doped cell in VASP (192 atoms): 8,510 s on 32 vCPUs (Intel Xeon).", "r²SCAN stress of the undoped cell in VASP (192 atoms): 6,892 s on 32 vCPUs (AMD EPYC)."]}